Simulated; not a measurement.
{"film": "amorphous Ga–Zn oxide (Ga:Zn = 1:5)", "defect": "one added Cl", "series": "Added Cl atoms in amorphous Ga–Zn oxide (Ga:Zn = 1:5), from site to site", "method": "Plane-wave PAW DFT in our DFT code, at the one k-point (¼, ¼, ¼) and at the film's own fixed lattice. r²SCAN found the structures, with the middle of a smooth cutoff at 330 eV in the searches and then at 540 eV. HSE06, DD-PBE0 and HISS are single points at those structures, at 510 eV. DD-PBE0 has 1/ε∞ = 0.288 of exact exchange, by the film's calculated ε∞, and HISS is a double range-separated hybrid. An even number of electrons was relaxed without spin, and then tested for a lower magnetic state in r²SCAN, but not in the hybrids. \"HSE06, relaxed\" is no single point, but has each structure converged again in HSE06. At each charge DFT relaxed starting structures about the site. Where a first round of those gave a form of the wanted sort, with an even number of electrons, a learned potential proposed more. The lowest form of that sort was taken, which needn't be the lowest in the cell. Where hops were searched, it then settled, step by step, into any lower minimum that it reaches with its charge kept, either over less than 0.2 eV or, if that minimum is no hop away, by a way no higher than its lowest hop. The film wasn't annealed about it. Only the ion Cl⁻ was searched, between the film's atoms or in the place of an O that it pushes out. The first starts lay within about 3.5 Å of the chosen O, and were followed wherever they relaxed to. A formation energy has the Fermi level at the same method's conduction edge, counts Cl from ½Cl₂ at rest, and has Kumagai and Oba's correction for a charge's images. The edges are from a 2×2×2 mesh through Γ. Electrons that spread over more than a quarter of the atoms are the band's, and give no value. Atoms' charges and spins, lengths and harmonic wavenumbers are r²SCAN's, the last with all but the defect's own atoms held. A free energy adds the ideal gases, those atoms' modes and an O₂'s spin states, less the chosen O's three modes for each O of the film that those atoms include or replace, and no other change in the film's vibrations or edges. To see whether the glass itself had relaxed, each of r²SCAN's forms was undone and relaxed, which can miss a gain. A form one hop away wasn't, and may include one. It's the end of a hop that was recorded, and others may end lower. In, Ga and Zn count as bonded to O, F or N within 2.65, 2.35 and 2.5 Å, and to Cl within 0.35 more. Two anions are bonded within 2.1 Å, or 2.3 with Cl. A metal's count of O leaves out an added O₂. Its bond to O is broken or made if it passes that length by 0.15 Å on both sides. Coordinates are in Å from the middle of the defect's anions, or from the O that has most of a lone hole, as are a form's distances to the chosen site and to other forms. The film's change leaves out any atom that is added or taken out, with its bonds.", "film's_making": "The film is modelled by 7 cubic, periodic and stoichiometric cells of 150 atoms, with no surface and no hydrogen of their own. A learned potential cooled each from a melt, at 30 K/ps from 1,900 to 700 K, at no pressure. Most compositions were cooled more slowly, but those like this one then tend to crystallise. 1 more of this film's cells was dropped for beginning to crystallise. r²SCAN relaxed the cells to zero pressure, though a cube keeps a shear stress of about 1 GPa, and aged them: it put a vacancy (neutral, and +2) or a proton at each O, or a hydride beside each metal atom, relaxed, undid that and relaxed again, and kept any form that was over 0.04 eV lower with no O–O or metal–metal bond. A wider search can still find lower ones. A sputtered or ALD film isn't made so, and its structure may differ.", "known_errors": "At 30 sites of ten such defects in three compositions, r²SCAN's search was repeated with up to twice the starts and other random shakes. Of their 55 forms, 51 kept their energy within 0.05 eV. The other four differed by 0.3 to 0.5 eV (20 to 35% of r²SCAN's mean gap), two each way, so a search can miss a lower form. In cells four times as large, relaxed again in r²SCAN at the lower cutoff and with no new search, 55 formation energies moved by 0.13 eV, and 39 levels by 0.12 (root mean squares; both about 9% of that gap). Those of charged added O, of two holes and of two trapped electrons moved by up to 0.5. At the same structures, 16 r²SCAN levels differed in VASP by 0.04 eV, and 47 formation energies by 0.08 (root mean squares; 3 and 6% of that gap).", "lab_check": "No energy or level of this defect in an amorphous film was compared with a measurement, so those and their trends with composition are unchecked. In crystals, the enthalpies of making ZnCl₂, GaCl₃ and InCl₃ from their metals' oxides and Cl₂, with O₂ given off, were compared with measured ones, at 298 K and with r²SCAN's harmonic modes. HSE06's were 0.06 eV off for each Cl (a root mean square; 25% of these small enthalpies), within our bar of 0.2 eV, r²SCAN's 28%, DD-PBE0's 24% and HISS's 9%. HSE06's changes between metals were off by 12% of the measured changes, within our bar of 50%. None has dispersion, which would lower these open crystals, so errors may cancel there. HSE06's gap of amorphous InGaZnO₄ is 21% under measured ones, and DD-PBE0's and HISS's are 8 to 9% over.", "cell": {"atoms": "Ga12 Zn60 O78", "side_Å": 12.24, "film's_density_g/cm³": 5.27}, "site": "cell 6, site 100, an O that was chosen at random, apart from its cell's others", "cell's_gap_eV": {"r²SCAN": 1.38, "HSE06": 2.57, "DD-PBE0": 3.63, "HISS": 3.46, "HSE06, relaxed": 2.59}, "calculated_static_permittivity_in_the_correction": 11.1, "charges": [{"charge": "−1", "starting_structures": "54", "it_is": "a chloride ion", "its_anions": [{"atom": "Cl", "its_metals_(and_how_many_O_each_has)": "Zn at 2.38 Å (4 O), Zn at 2.42 Å (3 O), Zn at 2.57 Å (4 O), Zn at 2.74 Å (4 O)", "Bader_charge_e": -0.67}], "from_the_chosen_site_Å": 2.88, "film's_change": {"furthest_move": "O by 1.14 Å", "move_over_0.5_Å": "5 O and 3 Zn", "bonds_broken": "7 Zn–O", "bonds_made": "6 Zn–O"}, "atoms_within_3.5_Å_xyz": "Cl 0.00 0.00 0.00; Zn -1.30 -1.98 -0.23; Zn 1.03 -0.26 2.17; Zn 1.38 -0.10 -2.16; Zn -0.51 2.49 -1.04; O -1.96 -1.31 1.67; O 1.39 1.97 -1.67; O 2.53 0.65 1.39; Zn 2.01 2.19 0.17; O -2.29 1.58 -1.16; O 2.39 -1.70 -0.95; O -1.84 -1.47 -2.03; O 0.96 -2.20 2.00; Ga -1.96 0.34 -2.42; O 0.26 3.07 0.72; O -0.29 0.34 -3.23; Zn 1.58 -2.93 0.31; O -0.09 -3.40 -0.71", "its_own_atoms'_wavenumbers_cm⁻¹": [251, 240, 156], "formation_energy_eV": {"r²SCAN": -1.54, "HSE06": -1.49, "DD-PBE0": -2.03, "HISS": -2.17, "HSE06, relaxed": -1.5}, "of_which_the_images'_correction_in_r²SCAN_eV": 0.05, "to_add_for_a_free_energy_eV": {"against": "1 bar of Cl₂"}}], "notes": ["At charge −1, the film doesn't go back once the defect is undone, but in r²SCAN stays 0.06 eV over where it began."], "note_on_the_runs": "A run of rough relaxations has up to four, with the time of all and the steps of the longest.", "run_times": ["rough r²SCAN relaxations of a search, in our DFT code, 18 runs (150 to 151 atoms): 62 to 1,256 s each on 4 vCPUs (AMD EPYC, Intel Xeon).", "relaxations with a learned potential, and not DFT (151 atoms): 5 s on one shared H100.", "r²SCAN relaxation and single point, in our DFT code, 3 runs (150 to 151 atoms): 157 to 641 s each on 8 vCPUs (AMD EPYC, Intel Xeon).", "single points in HSE06, DD-PBE0, HISS, with the search for lower states, in our DFT code, 2 runs (150 to 151 atoms): 50 to 67 s each on one H100.", "HSE06 relaxation and single point, in our DFT code, 2 runs (150 to 151 atoms): 18 to 20 s each on one H100.", "r²SCAN force constants by finite differences, in our DFT code, 2 runs (150 to 151 atoms): 183 to 201 s each on 8 vCPUs (AMD EPYC).", "the molecule Cl₂ in each method, with its modes, in our DFT code (2 atoms): 319 s on 8 vCPUs (Intel Xeon).", "single points in r²SCAN, HSE06, DD-PBE0, HISS, with the search for lower states, in our DFT code (150 atoms): 99 s on one H100.", "single points in HSE06, with the search for lower states, in our DFT code (150 atoms): 33 s on one H100."]}